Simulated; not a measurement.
{"formula": "RbPCl4", "space_group": "C2/m", "property": "effective masses", "method": {"name": "r²SCAN+rVV10 without spin–orbit coupling or phonons, as the bare bands' conductivity masses, averaged over each edge's carriers at 300 K", "program": "The DFT code and BoltzTraP2 26.3.1", "known_error": "In our tests against HSE06 with spin–orbit coupling, r²SCAN's mean masses were 8% off for the electrons of 12 semiconductors and 13% off for the holes of nine, which were mostly too light."}, "notes": ["The layers lie in the ab plane.", "A carrier's mass is the harmonic mean over directions.", "The distance to the next band is the least at one k-point, among the states within 0.1 eV of the edge.", "Values are capped at 50 mₑ. A heavier mass is only rough, and the interpolation's noise can make it far too light.", "Coordinates of k are in the reciprocal axes of the conventional cell.", "The remaining notes are on the crystal's structure and ground state.", "The gap of a halide in r²SCAN+rVV10 is typically 25 to 35% too narrow, by our tests."], "caution": "The crystal's structure or ground state is in some doubt; see the notes after the results.", "structure": {"cell": {"a": 9.262, "b": 7.544, "c": 11.55, "beta": 109.33}, "sites": [["Rb", "4i", 0.1817, 0, 0.8848], ["P", "4i", 0.4635, 0, 0.7546], ["Cl", "4g", 0, 0.2636, 0], ["Cl", "4i", 0.3016, 0, 0.1909], ["Cl", "8j", 0.0798, 0.2874, 0.3683]], "relaxed_in": "r²SCAN+rVV10", "starting_structure": "a calculated one from the Alexandria database"}, "values": {"electron_mass_mₑ": 1.8, "electron_masses_by_direction_mₑ": {"along b": 0.93, "at 9° from the normal to the ab plane": 2.1, "at 9° from a": 9.5}, "electron_mass_within_layers_mₑ": 1.7, "electron_density_of_states_mass_mₑ": 3.1, "effective_density_of_conduction_states_at_300_K_per_cm3": 1.4e+20, "conduction_bottom_at": "zone-boundary point k = (1, 0, 0)", "distance_to_the_next_conduction_band_eV": 0.08, "hole_mass_mₑ": 2.7, "hole_masses_by_direction_mₑ": {"along b": 1.0, "along a": 7.0, "normal to the ab plane": "over 50"}, "hole_mass_within_layers_mₑ": 1.8, "hole_density_of_states_mass_mₑ": 4.5, "effective_density_of_valence_states_at_300_K_per_cm3": 2.4e+20, "valence_top_at": "zone-boundary point k = (0, 0, 0.5)", "distance_to_the_next_valence_band_eV": 0.1}, "ground_state": {"method": "r²SCAN+rVV10", "program": "dft", "energy_above_hull_meV_per_atom": 60, "magnetic_order": "none"}, "notes_on_the_results": {"notes": ["The conduction band comes within 0.02 eV of its bottom at Γ too.", "The valence band comes within 0.02 eV of its top at Γ too.", "Holes, whose edge lies at the zone-boundary point k = (0, 0, 0.5): 1.04 mₑ along b, 6.95 along a and 1000 normal to the ab plane, with a harmonic mean of 2.70. Within the layers the mass runs from 1.04 mₑ along b to 6.95 along a, with a harmonic mean of 1.80. Their band comes within 0.02 eV of that edge at Γ, where the gap counts as direct. Their density-of-states mass, with all bands and valleys, is 4.53 mₑ. At the edge's own wavevector, the next band lies 0.29 eV lower. Among the states within 0.1 eV of the edge, that vertical distance falls to about 0.10 eV.", "The remaining notes are on the crystal's structure and ground state.", "The crystal's relaxation moved far from the starting structure."]}, "run_times": {"this_property": ["r²SCAN+rVV10 single point with band energies, 5 runs (12 atoms, 30 k-points): from 11 s (bands at 44 k-points) to 33 s (bands at 252 k-points) on 16 vCPUs (Intel Xeon), summing to 1.9 min.", "BoltzTraP2, band interpolation and Boltzmann transport (12 atoms, 8 bands, 545 irreducible k-points): 5 s on 4 vCPUs (AMD EPYC).", "Together these used 30 vCPU-minutes."]}}